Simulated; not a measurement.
{"formula": "In2SeS2", "space_group": "P-3m1", "property": "orbital make-up of the electronic states", "method": {"name": "r²SCAN+rVV10, with Löwdin's projections of the states", "program": "our DFT code", "known_error": "In our tests on 61 crystals, our DFT code and VASP agreed within 0.05 eV on a centre and 1 point on a share nine times in ten, but another choice of orbitals often changes a share by 10 to 60% of itself, and typically moves a centre by 0.1 eV, or by 0.3 for an early metal's d and 0.7 for a metal's p."}, "notes": ["Our DFT code projects the states on free atoms' orbitals, made orthogonal by Löwdin's method, and our own script averages over energy, so counts and shares are approximate.", "A shell's centre is the mean energy of the middle 80% of its filled states, over all its element's atoms, and its marks are the means around their 10% and 90% points. Its count includes its share of the bonds, so a formally empty shell has one too.", "Energies are from the valence-band top, and states are counted down to −17 eV. A shell may have gaps between its marks, so its centre is a mean and needn't be a level. Weight in a distant band can pull a mark far out, and the centre too.", "The shares of the highest filled and the lowest empty state are means over any states that are degenerate with them. Those within 0.3 eV can differ, since a flatter band nearby can outweigh that state.", "The rest of the states lies in shells that aren't named, such as most elements' outer s, or in no orbital, as between the atoms.", "These states are calculated without spin–orbit coupling, which would split In 5p and Se 4p."], "caution": "The crystal's structure or ground state is in some doubt; see the notes after the results.", "values": {"filled_shells": {"In 5s": {"electrons_per_atom": 0.9, "centre_eV": -5.7, "lower_mark_eV": -12.2, "upper_mark_eV": -3.3}, "In 5p": {"electrons_per_atom": 1.5, "centre_eV": null, "lower_mark_eV": null, "upper_mark_eV": -1.4}, "Se 4p": {"electrons_per_atom": 4.6, "centre_eV": -2.08, "lower_mark_eV": -5.1, "upper_mark_eV": -0.3}, "S 3p": {"electrons_per_atom": 4.6, "centre_eV": -2.06, "lower_mark_eV": -4.9, "upper_mark_eV": -0.5}}, "shares_within_0.3_eV_of_the_valence_band_top_percent": {"S 3p": 49, "Se 4p": 48, "In 5p": 1, "the rest": 2}, "shares_within_0.3_eV_of_the_conduction_band_bottom_percent": {"In 5s": 43, "S 3p": 26, "In 5p": 22, "Se 4p": 3, "the rest": 5}, "shares_of_the_highest_filled_state_percent": {"S 3p": 62, "Se 4p": 36, "the rest": 2}, "shares_of_the_lowest_empty_state_percent": {"In 5s": 45, "S 3p": 26, "In 5p": 24, "the rest": 5}}, "structure": {"cell": {"a": 3.854, "c": 9.186}, "sites": [["In", "2d", "1/3", "2/3", 0.2049], ["Se", "1a", 0, 0, 0], ["S", "2d", "1/3", "2/3", 0.6649]], "relaxed_in": "r²SCAN+rVV10", "starting_structure": "a calculated one from the Alexandria database"}, "ground_state": {"method": "r²SCAN+rVV10", "program": "our DFT code", "energy_above_hull_meV_per_atom": 35, "magnetic_order": "none"}, "notes_on_the_results": {"notes": ["Part of In 5p lies far down, among the s bands, which pull its lower mark down to −12.7 eV, and can pull its centre too, which comes out at −5.60 eV, so neither is given as a value.", "The remaining notes are on the crystal's structure and ground state.", "The crystal's relaxation moved far from the starting structure.", "The crystal's relaxation began in space group C2/m with 10 atoms in the primitive cell, and ended within 0.03 Å of the higher symmetry of space group P-3m1.", "At its size, the gap in r²SCAN+rVV10 is typically 20 to 40% too narrow, by our tests, and can be under half the real one."]}, "run_times": {"this_property": ["Our DFT code, r²SCAN+rVV10 single point with density of states (5 atoms, 324 k-points, 1,734-point k-mesh for the density of states): 5 s on 16 vCPUs (AMD EPYC)."]}}